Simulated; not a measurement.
{"formula": "C6H12MnO14P2", "space_group": "P-1", "property": "infrared spectrum", "method": {"name": "r²SCAN+U+rVV10 (U = 1.7 eV on Mn), from the harmonic vibrations at Γ and the Born charges, with those charges from Berry phases, and with the electronic permittivity in HSE06", "program": "dft", "known_error": "In our tests of r²SCAN on 200 measured infrared and Raman lines of 41 crystals, half of the frequencies were within 1.6% and nine in ten within 7%, soft ones worst, but no intensity was compared with a measurement; none of those tests was on a magnet."}, "notes": ["In our tests HSE06's electronic permittivity was 5% below the measured one in MnO, and 7 to 25% below PBEsol+U's in four oxides.", "By symmetry, the optical modes are 51Ag, seen in Raman spectra alone; and 51Au, seen in infrared spectra alone.", "Only a few kinds of bond are examined in naming a mode's motion, so it may also stretch others.", "The lines are at their harmonic, transverse frequencies. Stability away from Γ wasn't calculated. Intensities are areas, averaged over directions and for a mole of the formula as it's written. A relative one has the largest as 100, and is null where symmetry forbids the line. Only the main shares of the kinetic energy are given.", "The remaining notes are on the crystal's structure and ground state.", "In our tests on oxides of divalent Mn or Ni, the gap in r²SCAN with a U was mostly too narrow, by up to 1.8 eV.", "r²SCAN+U+rVV10 can choose the wrong magnetic order, or give one to a crystal that really has none."], "caution": "Some of these results are doubtful; see the notes after them.", "structure": {"cell": {"a": 5.222, "b": 5.422, "c": 11.547, "alpha": 83.24, "beta": 87.37, "gamma": 85.91}, "sites": [["Mn", "1a", 0, 0, 0], ["H", "2i", -0.0074, 0.9456, 0.3948], ["H", "2i", 0.2537, 0.0189, 0.2847], ["H", "2i", 0.2404, 0.1786, 0.7821], ["H", "2i", 0.3988, 0.7876, 0.8269], ["H", "2i", 0.4451, 0.1478, 0.8794], ["H", "2i", 0.4898, 0.7134, 0.4881], ["C", "2i", 0.007, 0.6827, 0.6743], ["C", "2i", 0.0874, 0.0814, 0.3352], ["C", "2i", 0.2322, 0.5993, 0.6025], ["P", "2i", 0.2675, 0.4738, 0.138], ["O", "2i", 0.0848, 0.5122, 0.2536], ["O", "2i", 0.1644, 0.2846, 0.0732], ["O", "2i", 0.2853, 0.7373, 0.0817], ["O", "2i", 0.2979, 0.069, 0.8502], ["O", "2i", 0.2969, 0.3757, 0.6017], ["O", "2i", 0.3479, 0.7795, 0.5413], ["O", "2i", 0.4624, 0.6154, 0.8123]], "relaxed_in": "r²SCAN+U+rVV10 (U = 1.7 eV on Mn)", "starting_structure": "a measured one from the Crystallography Open Database"}, "values": {"infrared_active_lines": 51, "strongest_line_cm-1": 2905, "its_intensity_km_per_mol": 7456, "total_intensity_km_per_mol": 30412, "highest_polar_longitudinal_frequency_cm-1": 3646, "lines": [{"frequency_cm-1": 65, "symmetry": "Au", "relative_intensity": 0, "raman_active": false, "kinetic_energy": "O 65%, C 18%", "motion": "turns C₃H₄PO₆ groups"}, {"frequency_cm-1": 77, "symmetry": "Au", "relative_intensity": 0, "raman_active": false, "kinetic_energy": "O 72%"}, {"frequency_cm-1": 81, "symmetry": "Ag", "relative_intensity": null, "raman_active": true, "kinetic_energy": "O 69%, C 20%"}, {"frequency_cm-1": 89, "symmetry": "Ag", "relative_intensity": null, "raman_active": true, "kinetic_energy": "O 58%, C 32%", "motion": "shifts C₃H₄PO₆ groups"}, {"frequency_cm-1": 96, "symmetry": "Au", "relative_intensity": 0, "raman_active": false, "kinetic_energy": "O 52%, Mn 31%"}, {"frequency_cm-1": 102, "symmetry": "Ag", "relative_intensity": null, "raman_active": true, "kinetic_energy": "O 83%"}, {"frequency_cm-1": 111, "symmetry": "Ag", "relative_intensity": null, "raman_active": true, "kinetic_energy": "O 72%, C 23%"}, {"frequency_cm-1": 119, "symmetry": "Au", "relative_intensity": 0, "raman_active": false, "kinetic_energy": "O 77%", "motion": "bends C₃H₄PO₆ groups"}, {"frequency_cm-1": 120, "symmetry": "Ag", "relative_intensity": null, "raman_active": true, "kinetic_energy": "O 67%, P 24%", "motion": "shifts C₃H₄PO₆ groups"}, {"frequency_cm-1": 125, "symmetry": "Au", "relative_intensity": 0, "raman_active": false, "kinetic_energy": "O 74%", "motion": "bends C₃H₄PO₆ groups"}, {"frequency_cm-1": 127, "symmetry": "Ag", "relative_intensity": null, "raman_active": true, "kinetic_energy": "O 73%, C 18%"}, {"frequency_cm-1": 146, "symmetry": "Au", "relative_intensity": 0, "raman_active": false, "kinetic_energy": "O 74%", "motion": "turns C₃H₄PO₆ groups"}, {"frequency_cm-1": 152, "symmetry": "Ag", "relative_intensity": null, "raman_active": true, "kinetic_energy": "O 88%"}, {"frequency_cm-1": 161, "symmetry": "Au", "relative_intensity": 0, "raman_active": false, "kinetic_energy": "O 44%, C 38%", "motion": "bends C₃H₄PO₆ groups"}, {"frequency_cm-1": 166, "symmetry": "Ag", "relative_intensity": null, "raman_active": true, "kinetic_energy": "O 77%"}, {"frequency_cm-1": 182, "symmetry": "Ag", "relative_intensity": null, "raman_active": true, "kinetic_energy": "O 44%, C 40%", "motion": "turns C₃H₄PO₆ groups"}, {"frequency_cm-1": 195, "symmetry": "Ag", "relative_intensity": null, "raman_active": true, "kinetic_energy": "O 73%, C 17%", "motion": "bends C₃H₄PO₆ groups"}, {"frequency_cm-1": 198, "symmetry": "Au", "relative_intensity": 0, "raman_active": false, "kinetic_energy": "O 62%, C 26%", "motion": "bends C₃H₄PO₆ groups"}, {"frequency_cm-1": 210, "symmetry": "Au", "relative_intensity": 2, "raman_active": false, "kinetic_energy": "Mn 53%, O 41%"}, {"frequency_cm-1": 212, "symmetry": "Ag", "relative_intensity": null, "raman_active": true, "kinetic_energy": "O 82%", "motion": "shifts H₂O groups"}, {"frequency_cm-1": 220, "symmetry": "Au", "relative_intensity": 1, "raman_active": false, "kinetic_energy": "O 72%, Mn 15%", "motion": "shifts H₂O groups"}, {"frequency_cm-1": 244, "symmetry": "Au", "relative_intensity": 3, "raman_active": false, "kinetic_energy": "Mn 63%, O 30%"}, {"frequency_cm-1": 254, "symmetry": "Ag", "relative_intensity": null, "raman_active": true, "kinetic_energy": "O 82%", "motion": "shifts H₂O groups"}, {"frequency_cm-1": 256, "symmetry": "Au", "relative_intensity": 0, "raman_active": false, "kinetic_energy": "O 67%, Mn 17%"}, {"frequency_cm-1": 279, "symmetry": "Au", "relative_intensity": 1, "raman_active": false, "kinetic_energy": "O 73%", "motion": "bends C₃H₄PO₆ groups"}, {"frequency_cm-1": 295, "symmetry": "Ag", "relative_intensity": null, "raman_active": true, "kinetic_energy": "O 73%, C 18%", "motion": "bends C₃H₄PO₆ groups"}, {"frequency_cm-1": 298, "symmetry": "Ag", "relative_intensity": null, "raman_active": true, "kinetic_energy": "O 75%"}, {"frequency_cm-1": 311, "symmetry": "Au", "relative_intensity": 0, "raman_active": false, "kinetic_energy": "O 71%"}, {"frequency_cm-1": 342, "symmetry": "Ag", "relative_intensity": null, "raman_active": true, "kinetic_energy": "O 75%", "motion": "bends C₃H₄PO₆ groups"}, {"frequency_cm-1": 348, "symmetry": "Au", "relative_intensity": 0, "raman_active": false, "kinetic_energy": "O 76%", "motion": "bends C₃H₄PO₆ groups"}, {"frequency_cm-1": 361, "symmetry": "Ag", "relative_intensity": null, "raman_active": true, "kinetic_energy": "O 74%", "motion": "bends C₃H₄PO₆ groups"}, {"frequency_cm-1": 376, "symmetry": "Au", "relative_intensity": 0, "raman_active": false, "kinetic_energy": "O 65%, C 18%", "motion": "bends C₃H₄PO₆ groups"}, {"frequency_cm-1": 403, "symmetry": "Au", "relative_intensity": 2, "raman_active": false, "kinetic_energy": "O 43%, C 34%, H 22%", "motion": "bends C₃H₄PO₆ groups"}, {"frequency_cm-1": 405, "symmetry": "Ag", "relative_intensity": null, "raman_active": true, "kinetic_energy": "O 53%, C 28%, H 18%", "motion": "bends C₃H₄PO₆ groups"}, {"frequency_cm-1": 437, "symmetry": "Au", "relative_intensity": 0, "raman_active": false, "kinetic_energy": "C 47%, O 33%, H 18%", "motion": "bends C₃H₄PO₆ groups"}, {"frequency_cm-1": 446, "symmetry": "Ag", "relative_intensity": null, "raman_active": true, "kinetic_energy": "C 49%, O 33%, H 16%", "motion": "bends C₃H₄PO₆ groups"}, {"frequency_cm-1": 469, "symmetry": "Ag", "relative_intensity": null, "raman_active": true, "kinetic_energy": "O 64%", "motion": "bends C₃H₄PO₆ groups"}, {"frequency_cm-1": 470, "symmetry": "Au", "relative_intensity": 3, "raman_active": false, "kinetic_energy": "O 66%, P 18%", "motion": "bends C₃H₄PO₆ groups"}, {"frequency_cm-1": 516, "symmetry": "Au", "relative_intensity": 5, "raman_active": false, "kinetic_energy": "O 64%, P 29%", "motion": "bends C₃H₄PO₆ groups"}, {"frequency_cm-1": 524, "symmetry": "Ag", "relative_intensity": null, "raman_active": true, "kinetic_energy": "O 69%", "motion": "bends C₃H₄PO₆ groups"}, {"frequency_cm-1": 536, "symmetry": "Au", "relative_intensity": 3, "raman_active": false, "kinetic_energy": "O 70%, P 20%", "motion": "bends C₃H₄PO₆ groups"}, {"frequency_cm-1": 543, "symmetry": "Ag", "relative_intensity": null, "raman_active": true, "kinetic_energy": "O 68%, P 21%", "motion": "bends C₃H₄PO₆ groups"}, {"frequency_cm-1": 548, "symmetry": "Ag", "relative_intensity": null, "raman_active": true, "kinetic_energy": "O 50%, P 23%, H 20%", "motion": "bends C₃H₄PO₆ groups"}, {"frequency_cm-1": 558, "symmetry": "Au", "relative_intensity": 2, "raman_active": false, "kinetic_energy": "H 53%, O 36%"}, {"frequency_cm-1": 587, "symmetry": "Ag", "relative_intensity": null, "raman_active": true, "kinetic_energy": "H 66%, O 23%", "motion": "turns H₂O groups"}, {"frequency_cm-1": 594, "symmetry": "Au", "relative_intensity": 3, "raman_active": false, "kinetic_energy": "H 41%, O 40%", "motion": "bends C₃H₄PO₆ groups"}, {"frequency_cm-1": 651, "symmetry": "Au", "relative_intensity": 3, "raman_active": false, "kinetic_energy": "H 90%", "motion": "turns H₂O groups"}, {"frequency_cm-1": 660, "symmetry": "Ag", "relative_intensity": null, "raman_active": true, "kinetic_energy": "H 90%", "motion": "turns H₂O groups"}, {"frequency_cm-1": 664, "symmetry": "Ag", "relative_intensity": null, "raman_active": true, "kinetic_energy": "O 52%, C 27%, H 18%", "motion": "bends C₃H₄PO₆ groups"}, {"frequency_cm-1": 682, "symmetry": "Au", "relative_intensity": 0, "raman_active": false, "kinetic_energy": "O 48%, C 32%, H 17%", "motion": "bends C₃H₄PO₆ groups"}, {"frequency_cm-1": 725, "symmetry": "Au", "relative_intensity": 0, "raman_active": false, "kinetic_energy": "H 67%, C 19%", "motion": "bends C₃H₄PO₆ groups"}, {"frequency_cm-1": 738, "symmetry": "Ag", "relative_intensity": null, "raman_active": true, "kinetic_energy": "H 68%, C 21%", "motion": "bends C₃H₄PO₆ groups"}, {"frequency_cm-1": 791, "symmetry": "Au", "relative_intensity": 3, "raman_active": false, "kinetic_energy": "O 53%, C 24%", "motion": "stretches P–O"}, {"frequency_cm-1": 792, "symmetry": "Ag", "relative_intensity": null, "raman_active": true, "kinetic_energy": "O 51%, C 26%", "motion": "stretches P–O"}, {"frequency_cm-1": 807, "symmetry": "Au", "relative_intensity": 1, "raman_active": false, "kinetic_energy": "C 66%, H 24%", "motion": "bends C₃H₄PO₆ groups"}, {"frequency_cm-1": 807, "symmetry": "Ag", "relative_intensity": null, "raman_active": true, "kinetic_energy": "C 54%, H 36%", "motion": "bends C₃H₄PO₆ groups"}, {"frequency_cm-1": 820, "symmetry": "Ag", "relative_intensity": null, "raman_active": true, "kinetic_energy": "H 76%, C 17%", "motion": "bends C₃H₄PO₆ groups"}, {"frequency_cm-1": 827, "symmetry": "Au", "relative_intensity": 0, "raman_active": false, "kinetic_energy": "H 88%", "motion": "bends C₃H₄PO₆ groups"}, {"frequency_cm-1": 867, "symmetry": "Ag", "relative_intensity": null, "raman_active": true, "kinetic_energy": "H 41%, O 37%, C 20%"}, {"frequency_cm-1": 877, "symmetry": "Au", "relative_intensity": 9, "raman_active": false, "kinetic_energy": "O 44%, H 33%, C 21%"}, {"frequency_cm-1": 884, "symmetry": "Au", "relative_intensity": 4, "raman_active": false, "kinetic_energy": "H 77%, O 18%"}, {"frequency_cm-1": 890, "symmetry": "Ag", "relative_intensity": null, "raman_active": true, "kinetic_energy": "H 70%, O 21%"}, {"frequency_cm-1": 917, "symmetry": "Au", "relative_intensity": 1, "raman_active": false, "kinetic_energy": "H 70%, C 26%", "motion": "bends C₃H₄PO₆ groups"}, {"frequency_cm-1": 924, "symmetry": "Ag", "relative_intensity": null, "raman_active": true, "kinetic_energy": "H 73%, C 26%", "motion": "bends C₃H₄PO₆ groups"}, {"frequency_cm-1": 937, "symmetry": "Au", "relative_intensity": 11, "raman_active": false, "kinetic_energy": "O 70%, P 22%", "motion": "stretches P–O"}, {"frequency_cm-1": 937, "symmetry": "Ag", "relative_intensity": null, "raman_active": true, "kinetic_energy": "O 69%, P 25%", "motion": "stretches P–O"}, {"frequency_cm-1": 967, "symmetry": "Ag", "relative_intensity": null, "raman_active": true, "kinetic_energy": "H 96%", "motion": "bends C₃H₄PO₆ groups"}, {"frequency_cm-1": 1002, "symmetry": "Au", "relative_intensity": 9, "raman_active": false, "kinetic_energy": "H 62%, O 26%", "motion": "bends C₃H₄PO₆ groups"}, {"frequency_cm-1": 1015, "symmetry": "Ag", "relative_intensity": null, "raman_active": true, "kinetic_energy": "O 45%, H 36%, C 17%"}, {"frequency_cm-1": 1016, "symmetry": "Au", "relative_intensity": 4, "raman_active": false, "kinetic_energy": "H 65%, O 26%", "motion": "bends C₃H₄PO₆ groups"}, {"frequency_cm-1": 1097, "symmetry": "Au", "relative_intensity": 19, "raman_active": false, "kinetic_energy": "O 66%, P 29%", "motion": "stretches P–O"}, {"frequency_cm-1": 1114, "symmetry": "Ag", "relative_intensity": null, "raman_active": true, "kinetic_energy": "O 66%, P 32%", "motion": "stretches P–O"}, {"frequency_cm-1": 1225, "symmetry": "Au", "relative_intensity": 8, "raman_active": false, "kinetic_energy": "O 40%, H 25%, P 19%"}, {"frequency_cm-1": 1226, "symmetry": "Ag", "relative_intensity": null, "raman_active": true, "kinetic_energy": "O 53%, P 33%", "motion": "stretches P–O antisymmetrically"}, {"frequency_cm-1": 1233, "symmetry": "Au", "relative_intensity": 14, "raman_active": false, "kinetic_energy": "O 40%, C 33%, H 20%"}, {"frequency_cm-1": 1245, "symmetry": "Ag", "relative_intensity": null, "raman_active": true, "kinetic_energy": "C 42%, O 32%, H 26%", "motion": "stretches C–O"}, {"frequency_cm-1": 1266, "symmetry": "Ag", "relative_intensity": null, "raman_active": true, "kinetic_energy": "H 67%, O 16%", "motion": "bends C₃H₄PO₆ groups"}, {"frequency_cm-1": 1273, "symmetry": "Au", "relative_intensity": 16, "raman_active": false, "kinetic_energy": "H 64%, P 18%, O 18%", "motion": "bends C₃H₄PO₆ groups"}, {"frequency_cm-1": 1348, "symmetry": "Ag", "relative_intensity": null, "raman_active": true, "kinetic_energy": "C 50%, H 31%, O 20%"}, {"frequency_cm-1": 1356, "symmetry": "Au", "relative_intensity": 2, "raman_active": false, "kinetic_energy": "H 48%, C 37%"}, {"frequency_cm-1": 1416, "symmetry": "Au", "relative_intensity": 0, "raman_active": false, "kinetic_energy": "H 76%, C 21%", "motion": "bends C₃H₄PO₆ groups"}, {"frequency_cm-1": 1424, "symmetry": "Ag", "relative_intensity": null, "raman_active": true, "kinetic_energy": "H 82%, C 16%", "motion": "bends C₃H₄PO₆ groups"}, {"frequency_cm-1": 1491, "symmetry": "Au", "relative_intensity": 4, "raman_active": false, "kinetic_energy": "C 46%, H 46%"}, {"frequency_cm-1": 1506, "symmetry": "Ag", "relative_intensity": null, "raman_active": true, "kinetic_energy": "C 43%, H 39%, O 18%"}, {"frequency_cm-1": 1620, "symmetry": "Ag", "relative_intensity": null, "raman_active": true, "kinetic_energy": "C 56%, H 24%, O 20%", "motion": "stretches C–O"}, {"frequency_cm-1": 1643, "symmetry": "Au", "relative_intensity": 23, "raman_active": false, "kinetic_energy": "H 52%, C 35%"}, {"frequency_cm-1": 1664, "symmetry": "Au", "relative_intensity": 3, "raman_active": false, "kinetic_energy": "H 46%, C 44%"}, {"frequency_cm-1": 1667, "symmetry": "Ag", "relative_intensity": null, "raman_active": true, "kinetic_energy": "H 89%", "motion": "bends H₂O groups"}, {"frequency_cm-1": 1674, "symmetry": "Ag", "relative_intensity": null, "raman_active": true, "kinetic_energy": "C 87%", "motion": "stretches C–C antisymmetrically"}, {"frequency_cm-1": 1684, "symmetry": "Au", "relative_intensity": 12, "raman_active": false, "kinetic_energy": "C 76%, O 15%", "motion": "stretches C–O"}, {"frequency_cm-1": 2786, "symmetry": "Ag", "relative_intensity": null, "raman_active": true, "kinetic_energy": "H 91%", "motion": "stretches O–H"}, {"frequency_cm-1": 2905, "symmetry": "Au", "relative_intensity": 100, "raman_active": false, "kinetic_energy": "H 93%", "motion": "stretches O–H"}, {"frequency_cm-1": 3010, "symmetry": "Au", "relative_intensity": 65, "raman_active": false, "kinetic_energy": "H 94%", "motion": "stretches O–H"}, {"frequency_cm-1": 3011, "symmetry": "Ag", "relative_intensity": null, "raman_active": true, "kinetic_energy": "H 94%", "motion": "stretches O–H"}, {"frequency_cm-1": 3175, "symmetry": "Ag", "relative_intensity": null, "raman_active": true, "kinetic_energy": "H 94%", "motion": "stretches O–H"}, {"frequency_cm-1": 3179, "symmetry": "Au", "relative_intensity": 22, "raman_active": false, "kinetic_energy": "H 94%", "motion": "stretches C–H symmetrically"}, {"frequency_cm-1": 3183, "symmetry": "Ag", "relative_intensity": null, "raman_active": true, "kinetic_energy": "H 94%", "motion": "stretches C–H symmetrically"}, {"frequency_cm-1": 3186, "symmetry": "Au", "relative_intensity": 28, "raman_active": false, "kinetic_energy": "H 94%", "motion": "stretches O–H"}, {"frequency_cm-1": 3285, "symmetry": "Ag", "relative_intensity": null, "raman_active": true, "kinetic_energy": "H 89%", "motion": "stretches C–H antisymmetrically"}, {"frequency_cm-1": 3286, "symmetry": "Au", "relative_intensity": 0, "raman_active": false, "kinetic_energy": "H 89%", "motion": "stretches C–H antisymmetrically"}, {"frequency_cm-1": 3637, "symmetry": "Au", "relative_intensity": 13, "raman_active": false, "kinetic_energy": "H 94%", "motion": "stretches O–H"}, {"frequency_cm-1": 3642, "symmetry": "Ag", "relative_intensity": null, "raman_active": true, "kinetic_energy": "H 94%", "motion": "stretches O–H"}]}, "ground_state": {"method": "r²SCAN+U+rVV10", "program": "dft", "energy_above_hull_meV_per_atom": 132, "magnetic_order": "ferromagnetic", "kind_of_order_is_decided_in_this_method": false}, "notes_on_the_results": {"notes": ["The Born charges, as means over directions and each element's atoms, are 2.48 for Mn, 0.53 for H, 0.65 for C, 3.36 for P and −1.39 for O. A line's dipole needn't follow from the mean Born charges, since their principal values run from 0.03 to 1.93 for H, from −0.55 to 2.67 for C and from −2.64 to −0.48 for O.", "A proton lies in a short hydrogen bond, which harmonic vibrations describe poorly.", "The remaining notes are on the crystal's structure and ground state.", "Its volume ends 6% smaller than in the measured structure from which it began. The calculation leaves out thermal and zero-point expansion.", "The magnetic order is undecided, since the lowest states are too close to rank with confidence."]}, "run_times": {"this_property": ["r²SCAN+U+rVV10 finite-difference Γ-point phonons with their ground state (35 atoms, 50 k-points, spin-polarised): 31 min on 16 vCPUs (Intel Xeon).", "r²SCAN+U+rVV10 single point with Berry-phase polarisation, 106 runs (35 atoms, 108 k-points, spin-polarised): 32 s to 1.7 min each on 16 vCPUs (Intel Xeon), summing to 1.7 h.", "HSE06 single point (35 atoms, 16 k-points, spin-polarised): 63 s on 16 vCPUs (Intel Xeon).", "HSE06 DFPT permittivity and Born charges with their ground state (35 atoms, 16 k-points, further k-points of its own for the field's response, spin-polarised): 9.0 min on 32 vCPUs (Intel Xeon).", "Together these used 40 vCPU-hours."]}}